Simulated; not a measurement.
{"formula": "CuV6O15", "space_group": "P1", "property": "band gap", "method": {"name": "HSE06, without phonons or spin–orbit coupling", "program": "dft", "known_error": "In our tests on 44 magnetic insulators of 3d metals, HSE06 missed the measured gap, mostly an edge of absorption, by 0.7 eV on average, and was usually too wide."}, "notes": ["Those differ slightly, which adds to the error of any difference between the runs, and can by itself fail a check.", "Whether the gap is direct is left open, since the calculated cell is nearly 2 copies of a smaller one, whose bands it folds together.", "HSE06 can hold up moments and open a false gap in a compound that is really a metal, as many with one d electron or a mixed valence are.", "The remaining notes are on the crystal's structure and ground state.", "r²SCAN binds monovalent Cu in oxides too weakly against divalent Cu and the metal, by about 0.1 eV for each Cu atom in our test against measurement. So it makes Cu₂O unstable against CuO and Cu, though the real one is stable.", "r²SCAN+U can choose the wrong magnetic order, or give one to a crystal that really has none."], "caution": "The crystal's structure or ground state is in some doubt; see the notes after the results.", "values": {"band_gap_eV": 0.51, "gap_type": null, "least_direct_gap_eV": null, "sizes_of_the_largest_moments_within_atomic_spheres_μB": {"Cu": 0.76, "V": 0.66, "O": 0.12}}, "structure": {"cell": {"a": 7.244, "b": 7.709, "c": 10.017, "alpha": 105.09, "beta": 90.52, "gamma": 103.3}, "sites": [["Cu", "1a", -0.0243, -0.0185, 0.0001], ["Cu", "1a", 0.5966, 0.9234, 0.2642], ["V", "1a", 0.1227, 0.2802, 0.5391], ["V", "1a", 0.1427, 0.3828, 0.2264], ["V", "1a", 0.235, 0.7302, 0.509], ["V", "1a", 0.3454, 0.1726, 0.7544], ["V", "1a", 0.4337, 0.5222, 0.0377], ["V", "1a", 0.4582, 0.628, 0.7273], ["V", "1a", 0.6237, 0.2895, 0.5471], ["V", "1a", 0.6483, 0.3645, 0.2226], ["V", "1a", 0.7278, 0.715, 0.4994], ["V", "1a", 0.8467, 0.1635, 0.7506], ["V", "1a", 0.9299, 0.5432, 0.0404], ["V", "1a", 0.9582, 0.6185, 0.72], ["O", "1a", 0.0621, 0.0851, 0.4314], ["O", "1a", 0.0665, 0.1607, 0.17], ["O", "1a", 0.1083, 0.2189, 0.7178], ["O", "1a", 0.1609, 0.4345, 0.4097], ["O", "1a", 0.1712, 0.487, 0.0666], ["O", "1a", 0.2048, 0.5838, 0.686], ["O", "1a", 0.2542, 0.7625, 0.3585], ["O", "1a", 0.2906, 0.9553, 0.6354], ["O", "1a", 0.3265, 0.1452, 0.9066], ["O", "1a", 0.3758, 0.3208, 0.5827], ["O", "1a", 0.4058, 0.4177, 0.198], ["O", "1a", 0.4214, 0.4724, 0.8558], ["O", "1a", 0.4685, 0.6933, 0.5502], ["O", "1a", 0.5079, 0.7446, 0.0944], ["O", "1a", 0.5185, 0.8217, 0.8367], ["O", "1a", 0.5858, 0.0888, 0.4333], ["O", "1a", 0.6155, 0.1425, 0.1815], ["O", "1a", 0.6088, 0.2199, 0.7238], ["O", "1a", 0.6591, 0.4337, 0.4056], ["O", "1a", 0.6651, 0.4535, 0.0553], ["O", "1a", 0.6888, 0.5712, 0.6705], ["O", "1a", 0.712, 0.7639, 0.3509], ["O", "1a", 0.7923, 0.9524, 0.6371], ["O", "1a", 0.8641, 0.1361, 0.9075], ["O", "1a", 0.8918, 0.3346, 0.5944], ["O", "1a", 0.9137, 0.4528, 0.2107], ["O", "1a", 0.9215, 0.4799, 0.862], ["O", "1a", 0.9798, 0.6888, 0.5429], ["O", "1a", 0.9624, 0.7658, 0.0838], ["O", "1a", 0.9973, 0.8204, 0.8319]], "relaxed_in": "r²SCAN+U (U = 1 eV on V)", "starting_structure": "a calculated one from the Materials Project"}, "ground_state": {"method": "r²SCAN+U", "program": "dft", "energy_above_hull_meV_per_atom": 17, "band_gap_eV": 0.0, "magnetic_order": "ferrimagnetic", "kind_of_order_is_decided_in_this_method": false}, "notes_on_the_results": {"notes": ["The structure was relaxed as a metal's, since r²SCAN+U leaves it no gap.", "The remaining notes are on the crystal's structure and ground state.", "The crystal's relaxation moved far from the starting structure.", "The magnetic order is undecided, since the lowest states are too close to rank with confidence.", "The ground state's Fermi level lies less than 0.1 eV below a gap of about 0.4 eV, with 1 hole between them for every 44 atoms.", "The crystal comes out as a metal with its U, which suits insulators: a U favours moments, and an order of charges or orbitals that would open a gap can be missed."]}, "run_times": {"this_property": ["HSE06 single point with band energies, 2 runs (44 atoms, 24 k-points, spin-polarised): 3.5 min (bands at 7 k-points) and 5.4 min (bands at 14 k-points) on 32 vCPUs (AMD EPYC).", "PBEsol+U single point, 2 runs (44 atoms, 6 k-points, spin-polarised): 21 to 23 s each on 4 vCPUs.", "PBEsol+U search for the lowest filling of the orbitals (44 atoms, 6 k-points, spin-polarised, light settings): 8.9 min on 4 vCPUs (Intel Xeon 6975P-C).", "HSE06 single point with band energies (44 atoms, 24 k-points, bands at 14 k-points, spin-polarised): 4.0 h on 32 vCPUs (AMD EPYC).", "Together these used 133 vCPU-hours."]}}